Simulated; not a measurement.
{"formula": "SrMgCdCl6", "space_group": "P-31c", "property": "refractive index and optical absorption", "method": {"name": "r²SCAN+rVV10 by independent particles, moved to HSE06's gap, without excitons, local fields, phonons or spin–orbit coupling", "program": "dft", "known_error": "In our tests on 54 crystals with direct gaps over 1.2 eV, it missed the refractive index measured below the gap by 3% on average, while Abbe numbers were about a quarter too high, and absorption near the edge was often only half the measured."}, "notes": ["The onsets rest on HSE06's gap, which is too narrow in such halides, and leave out excitons, which lower a real edge and so take back part of that error. In our tests on five, that gap lay from 1.5 eV under the measured edge of absorption to 0.3 above it.", "The remaining notes are on the crystal's structure and ground state.", "The gap of a halide in r²SCAN+rVV10 is typically 25 to 35% too narrow, by our tests."], "values": {"refractive_index_at_long_wavelengths": 1.72, "electronic_permittivity": 2.97, "refractive_index_at_589_nm": 1.75, "refractive_index_at_589_nm_by_polarisation": {"across c": 1.75, "along c": 1.74}, "birefringence_at_long_wavelengths": 0.015, "birefringence_at_589_nm": 0.016, "abbe_number": 44, "onset_of_direct_absorption_at_1_per_μm_eV": 5.95, "onset_above_band_gap_eV": 0.09, "onset_of_direct_absorption_at_10_per_μm_eV": 6.37, "direct_absorption_at_589_nm_per_μm": 0, "efficiency_of_an_ideal_solar_cell_0.5_μm_thick_by_direct_absorption_percent": 0.0}, "structure": {"cell": {"a": 6.59, "c": 12.415}, "sites": [["Sr", "2b", 0, 0, 0], ["Mg", "2c", "1/3", "2/3", 0.25], ["Cd", "2d", "2/3", "1/3", 0.25], ["Cl", "12i", 0.0138, 0.367, 0.1336]], "relaxed_in": "r²SCAN+rVV10", "starting_structure": "a calculated one from the Alexandria database"}, "ground_state": {"method": "r²SCAN+rVV10", "program": "dft", "energy_above_hull_meV_per_atom": 24, "magnetic_order": "none"}, "notes_on_the_results": {"notes": ["Every transition is moved up by 0.79 eV, which makes the least direct gap 5.86 eV, as in HSE06. That is also its band gap.", "The transition across r²SCAN+rVV10's least direct gap, at Γ, is weak: its Kane energy 2|p|²/m is 0.88 eV, as a mean over polarisations (1.3 across c and 0.00 along c). That is summed over the 2 transitions within about 0.03 eV of the lowest. The first transition at that point whose mean Kane energy is 1 eV or more lies 0.08 eV higher.", "The polarisations' onsets lie close together: their spread, from where one reaches 1 per μm to where all do, is 0.01 eV.", "Up to 13 eV, the mean ε₂, smoothed by 0.1 eV, has peaks of 1.8 at 7.4 eV, 4.9 at 8.8 eV and 3.9 at 11.8 eV."]}, "run_times": {"this_property": ["HSE06 single point with band energies (18 atoms, 12 k-points, bands at 3 k-points): 42 s on 16 vCPUs (Intel Xeon).", "r²SCAN+rVV10 single point with independent-particle optics (18 atoms, 48 k-points, 177 bands, k·p interpolation between the k-points): 2.0 min on 4 vCPUs (Intel Xeon).", "r²SCAN+rVV10 single point with independent-particle optics (18 atoms, 48 k-points, 1 k-point for the optics, 58 empty bands): 49 s on 4 vCPUs (Intel Xeon).", "Together these used 22 vCPU-minutes."]}}